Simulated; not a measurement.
{"formula": "Y3CoGa3Si2", "space_group": "P-62m", "property": "relaxed structure and formation energy", "method": {"name": "r²SCAN", "program": "dft", "known_error": "On magnetic metals in our tests, it missed measured formation enthalpies by 0.08 eV per atom and volumes by 2% on average. Its competing phases and elements may have used any of our builds. Put on one zero, their energies agreed within 0.13 meV per atom in nine of ten, but about one magnetic run in fifty ended in another state."}, "notes": ["A learned potential took the relaxation's first steps, and DFT finished it. No distortion of lower symmetry was looked for, except any that an order of spins or orbitals brings, so the crystal may be unstable against one.", "The hull is built from a list of measured and predicted phases of these elements, in the same method. Most of those were relaxed by a learned potential and then loosely by DFT, which in a few left the potential's cell as it was.", "In our tests the cohesive energies of 22 transition metals missed by 0.4 eV per atom on average, and a compound carries its elements' errors in proportion.", "The states at the Fermi level are averaged over about 0.1 eV.", "Our list of phases has no other structure of this formula, so none was compared.", "r²SCAN puts the magnetic metals Cr, Fe and Co too low in energy beside many of their compounds, so one that has been made can seem unstable, most of all where that element is among its competing phases. In our tests, the formation energies of CoSb, Co₂P, Zr₂Co, HfCo₂, FeGe, FeSi and Cr₃Si lay about 0.1 to 0.2 eV per atom above measured ones, but those of Pt's alloys with Cr or Fe (CrPt₃, FePt, FePt₃ and Fe₃Pt) lay about as far below."], "caution": "Some of these results are doubtful; see the notes after them.", "structure": {"cell": {"a": 6.847, "c": 4.125}, "sites": [["Y", "3f", 0.4016, 0, 0], ["Co", "1a", 0, 0, 0], ["Ga", "3g", 0.7675, 0, 0.5], ["Si", "2d", "1/3", "2/3", 0.5]], "relaxed_in": "r²SCAN", "before_relaxation": {"source": "a calculated one from the Alexandria database", "space_group": "P-62m", "cell": {"a": 6.884, "c": 4.128}, "sites": [["Y", "3f", 0.4028, 0, 0], ["Co", "1a", 0, 0, 0], ["Ga", "3g", 0.7671, 0, 0.5], ["Si", "2d", "1/3", "2/3", 0.5]]}}, "values": {"formation_energy_eV_per_atom": -0.688, "energy_above_hull_meV_per_atom": 110, "cohesive_energy_eV_per_atom": 4.57, "band_gap_eV": 0.0, "states_at_fermi_level_per_eV_per_atom": 0.23, "unenhanced_sommerfeld_coefficient_mJ_per_K2_per_mol_of_atoms": 0.54, "density_g_per_cm3": 5.86, "volume_Å3_per_atom": 18.61, "magnetic_order": "antiferromagnetic", "kind_of_order_is_decided_in_this_method": true, "net_moment_μB_per_formula_unit": 0.0, "dimensions_of_bonding": 3, "is_polar": false, "nearest_neighbours_Å": {"Co–Ga": 2.61, "Ga–Si": 2.69, "Y–Co": 2.75}, "neighbours": {"Y": "1 Co at 2.75 Å, 4 Si at 2.93 Å, 6 Ga (4 at 3.16 and 2 at 3.25 Å) and 4 Y at 3.62 Å", "Co": "6 Ga at 2.61 Å and 3 Y at 2.75 Å", "Ga": "2 Co at 2.61 Å, 2 Si at 2.69 Å, 2 Ga at 2.76 Å and 6 Y (4 at 3.16 and 2 at 3.25 Å)", "Si": "3 Ga at 2.69 Å and 6 Y at 2.93 Å"}, "shortest_distances_of_other_pairs_Å": {"Si–Si": 3.95}, "lowest_mixture_of_other_formulas": [{"formula": "YGa2", "space_group": "P6/mmm", "share_of_atoms": 0.5, "formation_energy_eV_per_atom": -0.773, "structure_is_from": "the Materials Project"}, {"formula": "YCo2Si2", "space_group": "I4/mmm", "share_of_atoms": 0.278, "formation_energy_eV_per_atom": -0.76, "structure_is_from": "the Materials Project"}, {"formula": "YSi", "space_group": "Cmcm", "share_of_atoms": 0.222, "formation_energy_eV_per_atom": -0.9, "structure_is_from": "the Materials Project"}], "energy_above_that_mixture_meV_per_atom": 110}, "notes_on_the_results": {"notes": ["The formation energy is relative to hcp Y (ferromagnetic in r²SCAN, unlike the real metal; the moments lower that metal by about 40 meV per Y atom), ferromagnetic fcc Co (lower in r²SCAN than its usual form), α-Ga and diamond Si.", "Only some starts reach its moments, and DFT often gives such a metal moments that the real one lacks, so this one's may not be real.", "Its electrons could fill whole bands, but these overlap the next by at least 1.57 eV."]}, "run_times": {"relaxation_and_ground_state": ["The learned potential PET-OMat, first guess at the structure, which DFT may not use (9 atoms): 8 s on 4 vCPUs (Intel Xeon).", "r²SCAN single point, 11 runs: from 9 s (9 atoms, 225 k-points, light settings) to 30 s (18 atoms, 5×5×5 k-mesh, spin-polarised, light settings) on 4 vCPUs (AMD EPYC), summing to 2.9 min.", "r²SCAN single point, 3 runs (18 atoms, spin-polarised): from 21 s (384 k-points) to 34 s (180 k-points, light settings) on 16 vCPUs (AMD EPYC), summing to 79 s.", "r²SCAN relaxation, 2 runs (9 atoms, 324 k-points): 17 s (5 steps) and 20 s (4 steps) on 4 vCPUs (AMD EPYC).", "r²SCAN relaxation (18 atoms, 180 k-points, spin-polarised, 4 steps): 29 s on 16 vCPUs (AMD EPYC).", "r²SCAN single point with band energies (18 atoms, 384 k-points, bands at 78 k-points, spin-polarised): 48 s on 16 vCPUs (AMD EPYC).", "Together these used 56 vCPU-minutes."]}}